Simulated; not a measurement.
{"formula": "AsP2", "space_group": "C2/m", "property": "phonon spectrum", "method": {"name": "harmonic phonons by finite displacements in r²SCAN+rVV10", "program": "Our DFT code for the forces and phonopy 4.13 for the interpolation, with our own scripts for the force constants and sums", "known_error": "In our tests of r²SCAN, 11 of 136 crystals with a measured structure had an imaginary mode, and in 7 crystals whose lowest mode was at 20i to 73i cm⁻¹, VASP's lay within 9 cm⁻¹ of it."}, "notes": ["The force constants are from frozen waves at 12 distinct wavevectors, on a superlattice that is at least 16 Å across.", "The electrons are smeared by 0.15 eV, which weakens any anomaly that comes from the Fermi surface.", "The zone's boundary is listed only where a wave doubles the cell.", "In a metal an imaginary mode can depend on the functional: in our test on a compound without moments, one of about 70i cm⁻¹ in r²SCAN was a real 75 in PBEsol.", "The k-points can move a metal's low modes far: in our tests a denser mesh raised one by half in one metal, and made a large imaginary one real in another.", "The dispersion's lines are in the reciprocal axes of the conventional cell, and run from Γ up to the wave that doubles the primitive cell. A point with * is interpolated, which is least sure for the lowest branches, and can make a real mode imaginary.", "A negative frequency is an imaginary one.", "Wavevectors q are in the reciprocal axes of the conventional cell."], "caution": "Some of these results are doubtful; see the notes after them.", "structure": {"cell": {"a": 13.883, "b": 3.142, "c": 8.013, "beta": 127.44}, "sites": [["As", "4i", 0.111, 0, 0.1006], ["P", "4i", 0.1162, 0, 0.8132], ["P", "4i", 0.4809, 0, 0.618]], "relaxed_in": "r²SCAN+rVV10", "starting_structure": "a calculated one from the Alexandria database"}, "values": {"has_imaginary_modes": true, "most_imaginary_frequency_cm-1": -213, "most_imaginary_at": "q = (1/2, 1/2, 0)", "highest_frequency_cm-1": 510, "optical_frequencies_at_gamma_cm-1": [79, 94, 100, 131, 138, 158, 187, 251, 331, 336, 416, 431, 447, 491, 508], "frequencies_at_zone_boundary_cm-1": {"q = (1/2, 1/2, 0)": [-213, -101, 75, 113, 118, 129, 175, 185, 192, 193, 242, 324, 357, 406, 446, 450, 458, 467], "q = (1/2, 1/2, 1/2)": [-210, -108, 76, 97, 126, 157, 170, 182, 184, 194, 244, 333, 349, 404, 446, 450, 458, 465], "q = (1, 0, 0)": [18, 33, 54, 87, 94, 104, 124, 126, 149, 196, 256, 329, 338, 417, 433, 446, 495, 507], "q = (1, 0, 1/2)": [30, 50, 56, 66, 104, 105, 109, 137, 143, 192, 259, 326, 340, 417, 432, 446, 493, 510], "q = (0, 0, 1/2)": [32, 57, 57, 64, 104, 109, 114, 126, 134, 203, 255, 325, 342, 417, 433, 445, 496, 506]}, "dispersion_cm-1": {"(ζ, 0, 0)": {"ζ = 0": [0, 0, 0, 79, 94, 100, 131, 138, 158, 187, 251, 331, 336, 416, 431, 447, 491, 508], "ζ = 1/4*": [11, 14, 22, 80, 94, 100, 130, 136, 156, 189, 251, 331, 336, 416, 431, 447, 491, 508], "ζ = 1/2*": [17, 25, 40, 83, 94, 101, 128, 132, 153, 192, 253, 330, 337, 417, 432, 446, 493, 507], "ζ = 3/4*": [19, 31, 50, 86, 94, 103, 125, 128, 150, 195, 255, 329, 338, 417, 432, 446, 494, 507], "ζ = 1": [18, 33, 54, 87, 94, 104, 124, 126, 149, 196, 256, 329, 338, 417, 433, 446, 495, 507]}, "(0, ζ, 0)": {"ζ = 0": [0, 0, 0, 79, 94, 100, 131, 138, 158, 187, 251, 331, 336, 416, 431, 447, 491, 508], "ζ = 1/4*": [-45, 48, 72, 96, 112, 124, 149, 173, 200, 217, 243, 330, 344, 407, 443, 444, 454, 462], "ζ = 1/2*": [-213, -102, 74, 113, 123, 124, 178, 184, 192, 192, 242, 324, 357, 406, 446, 449, 458, 467], "ζ = 3/4*": [-52, 49, 70, 82, 119, 123, 152, 177, 204, 216, 246, 332, 343, 407, 441, 445, 456, 463], "ζ = 1": [18, 33, 54, 87, 94, 104, 124, 126, 149, 196, 256, 329, 338, 417, 433, 446, 495, 507]}, "(0, 0, ζ)": {"ζ = 0": [0, 0, 0, 79, 94, 100, 131, 138, 158, 187, 251, 331, 336, 416, 431, 447, 491, 508], "ζ = 1/8*": [12, 17, 24, 79, 90, 103, 131, 137, 152, 191, 251, 329, 338, 416, 431, 447, 492, 508], "ζ = 1/4*": [22, 33, 45, 81, 82, 108, 132, 133, 138, 198, 253, 327, 340, 417, 432, 446, 493, 507], "ζ = 3/8*": [29, 48, 55, 72, 91, 112, 122, 129, 134, 202, 254, 325, 342, 417, 433, 446, 495, 506], "ζ = 1/2": [32, 57, 57, 64, 104, 109, 114, 126, 134, 203, 255, 325, 342, 417, 433, 445, 496, 506]}}, "density_of_states": {"bin_width_cm-1": 40, "percent_of_modes": [3, 11, 11, 11, 10, 5, 6, 0, 11, 0, 8, 17, 3], "percent_imaginary": 4.9}, "mean_frequency_cm-1": null, "zero_point_energy_meV_per_atom": null, "vibrational_entropy_J_per_K_mol_atoms": null, "isochoric_heat_capacity_J_per_K_mol_atoms": null}, "ground_state": {"method": "r²SCAN+rVV10", "program": "our DFT code", "energy_above_hull_meV_per_atom": 123, "magnetic_order": "none"}, "notes_on_the_results": {"notes": ["The imaginary modes weren't calculated again with more k-points, although too few can make one where the bands are steep.", "There are imaginary modes at 6 of the 12 wavevectors that were calculated. The lowest calculated mode is 213i cm⁻¹ at q = (1/2, 1/2, 0). It has 98% of its kinetic energy on As, and moves the atoms mostly along b. As moves furthest. So the crystal, as calculated, would distort at 0 K, unless zero-point motion prevents it. Heat can make such a structure stable, which harmonic phonons can't show.", "The sums over the modes don't count as values, since they need every mode to be real. With every imaginary mode, which is 4.9% of all, taken as a real one of the same size, the sums over the zone give a mean frequency of 244 cm⁻¹, a zero-point energy of 45.4 meV per atom, and at 298 K an entropy of 28.6 and a heat capacity of 21.6 J/(K·mol of atoms). The lowest gap in the spectrum runs from 219 to 242 cm⁻¹."]}, "run_times": {"this_property": ["Our DFT code, r²SCAN+rVV10 single point, 92 runs: from 9 s (6 atoms, 648 k-points) to 2.7 min (36 atoms, 108 k-points) on 16 vCPUs, summing to 94 min.", "phonopy, phonon spectrum and thermal properties from given force constants (6 atoms): 2 s on 4 vCPUs (AMD EPYC).", "phonopy, phonon density of states from given force constants (6 atoms): 2 s on 4 vCPUs (AMD EPYC).", "phonopy, phonon dispersion from given force constants (6 atoms): 2 s on 4 vCPUs (AMD EPYC).", "Together these used 25 vCPU-hours."]}}